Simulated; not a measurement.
{"formula": "K3TaPo2Se2", "space_group": "Fmm2", "property": "refractive index and optical absorption", "method": {"name": "r²SCAN with spin–orbit coupling, by independent particles, with the shift that would give HSE06's gap without the coupling, and without excitons, local fields or phonons", "program": "dft", "known_error": "In our tests it missed 15 measured gaps of compounds of Tl, Pb or Bi by 0.4 eV on average, mostly too low, and eight refractive indices were 4% too high."}, "notes": ["Each transition is smeared by 0.1 eV, which limits how well an onset is placed.", "The remaining notes are on the crystal's structure and ground state.", "Nearly all the compounds of Po from which the hull is built are copies of like elements' compounds, so a missing competing phase is likelier than usual.", "Without spin–orbit coupling, the gap in r²SCAN+rVV10 of a compound of Pb, Bi or Po can be far wider than the real one, as it is in PbTe and Bi₂Te₃.", "With spin–orbit coupling a gap in r²SCAN+rVV10 is usually too narrow, so it needn't be nearer the real one than the gap without."], "caution": "Some of these results are doubtful; see the notes after them.", "structure": {"cell": {"a": 11.049, "b": 12.301, "c": 8.581}, "sites": [["K", "4a", 0, 0, 0], ["K", "8b", 0.25, 0.25, 0.0915], ["Ta", "4a", 0, 0, 0.5222], ["Po", "8c", 0, 0.1841, 0.3432], ["Se", "8d", 0.1752, 0, 0.6829]], "relaxed_in": "r²SCAN+rVV10", "starting_structure": "a guess, made by putting other elements into another crystal's structure, with its cell estimated from like compounds, by learned potentials and a fit to DFT's volumes"}, "values": {"refractive_index_at_long_wavelengths": 2.36, "electronic_permittivity": 5.55, "refractive_index_at_589_nm": 2.72, "refractive_index_at_589_nm_by_polarisation": {"along a": 2.57, "along b": 2.87, "along c": 2.75}, "birefringence_at_long_wavelengths": 0.19, "birefringence_at_589_nm": 0.302, "abbe_number": null, "onset_of_direct_absorption_at_1_per_μm_eV": 1.65, "onset_above_band_gap_eV": 0.04, "onset_of_direct_absorption_at_10_per_μm_eV": 2.4, "direct_absorption_at_589_nm_per_μm": 6.6, "efficiency_of_an_ideal_solar_cell_0.5_μm_thick_by_direct_absorption_percent": 28.5}, "ground_state": {"method": "r²SCAN+rVV10", "program": "dft", "energy_above_hull_meV_per_atom": 38, "magnetic_order": "none"}, "notes_on_the_results": {"notes": ["Every transition is moved up by 0.38 eV, which without the coupling would make the least direct gap 1.93 eV, as in HSE06. The coupling narrows r²SCAN's least direct gap by 0.32 eV, to 1.23 eV, which the shift makes 1.61 eV. It narrows r²SCAN's band gap by 0.32 eV, and the same change turns the 1.93 eV in HSE06 into 1.61 eV.", "Some polarisation reaches 1 per μm at 1.61 eV, and at 1.88 eV all of them do, a spread of 0.27 eV. By axis, it is first reached at 1.88 eV along a, 1.61 eV along b and 1.83 eV along c.", "Up to 9 eV, the mean ε₂, smoothed by 0.1 eV, has peaks of 5.5 at 3.6 eV, 4.7 at 5.9 eV and 5.4 at 6.9 eV.", "Light of 589 nm lies above the direct gap, so the index there is the real part of a complex one, which we haven't tested and which can change fast with the wavelength. The mean index rises by 0.0579 from 656 to 486 nm, for an Abbe number of 29.7, which doesn't count, since the crystal absorbs at or near those wavelengths.", "Sunlight (AM1.5G) offers 25.3 mA/cm² above the band gap of 1.61 eV, of which a film 500 nm thick on a mirror, with no reflection at its front, absorbs 23.8. With only the radiative loss of a perfect absorber with that gap, a film's efficiency would be 28.5%.", "Without the coupling, by the same functional and shift, absorption would reach 1 per μm at 1.96 eV, which is 0.03 eV above its band gap of 1.93 eV; the spread between polarisations would be 0.43 eV; at 589 nm the absorption would be 2.7 per μm and the index 2.73; a film's efficiency would be 23.0%."]}, "run_times": {"this_property": ["r²SCAN single point, 2 runs (8 atoms): 18 s (32 k-points) and 48 s (189 k-points) on 4 vCPUs (Intel Xeon).", "r²SCAN single point with band energies, 2 runs (8 atoms, 32 k-points): 32 s (bands at 4 k-points) and 53 s (bands at 51 k-points) on 4 vCPUs (Intel Xeon).", "HSE06 single point (8 atoms, 32 k-points): 29 s on 16 vCPUs (Intel Xeon).", "r²SCAN+SOC single point with band energies (8 atoms, 32 k-points, with a search for the band edges over many further k-points): 2.9 min on 16 vCPUs (Intel Xeon).", "r²SCAN+SOC single point with independent-particle optics (8 atoms, 105 k-points, 2,835-point k-mesh for the optics, 110 empty bands): 28 min on 32 vCPUs (Intel Xeon).", "r²SCAN single point with independent-particle optics (8 atoms, 105 k-points, 2,835-point k-mesh for the optics, 55 empty bands): 8.6 min on 16 vCPUs (Intel Xeon).", "r²SCAN single point with independent-particle optics (8 atoms, 4×4×4 k-mesh, 55 empty bands, k·p interpolation between the k-points): 5.2 min on 4 vCPUs (Intel Xeon).", "Together these used 19 vCPU-hours."]}}